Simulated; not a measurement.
{"formula": "LaNiO2", "space_group": "P4/mmm", "property": "relaxed structure and ground state", "method": {"name": "LAK", "program": "VASP 6.6.1", "in_general": "The crystal is relaxed with density functional theory in VASP, a plane-wave PAW code, using LAK, a meta-GGA functional, with spin. DFT starts from a learned potential's guess (PET-MAD or PET-OMat) where that lies near the starting structure, and from the starting structure too where the guess goes far. A few collinear magnetic orders are tried wherever a moment survives, and the relaxation keeps the starting symmetry unless such an order lowers it. All this is at 0 K, for perfectly ordered crystals, without zero-point energy, spin–orbit coupling, a Hubbard U or long-range dispersion forces. VASP gives the energies, forces and stresses, and our own optimiser moves the atoms and the cell, with the stress corrected for the finite cutoff.", "caveats": ["The ground state's runs didn't search the filling of the open d or f shell, so a state of lower energy, perhaps with a gap, may have been missed."]}, "values": {"volume_Å3_per_atom": 13.72, "density_g_per_cm3": 6.94, "formation_energy_eV_per_atom": -2.488, "band_gap_eV": 0.0, "magnetic_order": "antiferromagnetic", "net_spin_moment_μB_per_formula_unit": 0.0, "largest_atomic_spin_moment_μB": 1.19}, "structure": {"cell": {"a": 4.016, "c": 3.403}, "sites": [["La", "1a", 0, 0, 0], ["Ni", "1d", 0.5, 0.5, 0.5], ["O", "2e", 0, 0.5, 0.5]], "relaxed_in": "LAK", "starting_structure": "a calculated one from the Materials Project", "before_relaxation": {"space_group": "P4/mmm", "cell": {"a": 4.002, "c": 3.339}, "sites": [["La", "1a", 0, 0, 0], ["Ni", "1d", 0.5, 0.5, 0.5], ["O", "2e", 0, 0.5, 0.5]]}}, "notes_on_the_results": {"notes": ["Relaxed LaNiO₂: space group P4/mmm, 4 atoms in the primitive cell, 13.72 Å³ per atom, 6.94 g/cm³", "Neighbours: La has 8 O at 2.63 Å and 8 Ni at 3.31 Å [LaO₈ cube]. Ni has 4 O at 2.01 Å and 8 La at 3.31 Å. O has 2 Ni at 2.01 Å (180° apart) and 4 La at 2.63 Å. The shortest La–La distance is 3.40 Å and Ni–Ni 3.40 Å.", "Formation energy: −2.488 eV per atom, from double hcp La (space group P6_3/mmc, antiferromagnetic in LAK, unlike the real metal), ferromagnetic fcc Ni (space group Fm-3m) and O₂ molecules.", "Magnetism: antiferromagnetic, with no net moment. Spins are parallel out to 3.40 Å, and opposed in all of the Ni–Ni pairs at 4.02 Å and in all at 5.26 Å. The spins form alternating (110) layers, 2.8 Å apart. The pairs that O bridges at over 140° are Ni–O–Ni at 4.02 Å (180°), all opposed. The moments within atomic spheres, whose radii are about 0.4 of each atom's shortest bond and so grow with it, are Ni ±1.19 μB.", "This is the lowest state found from ten collinear starts. On the structure relaxed from parallel spins, rougher runs with fewer k-points give the states these energies in meV per Ni, by the share of Ni–Ni pairs that are opposed: this order (none at 3.42 Å and all at 4.01 Å), −110; half at 3.42 Å and all at 4.01 Å, −69; all at 3.42 Å and all at 4.01 Å, −65; none at 3.42 Å and half at 4.01 Å, −59; parallel, 0. With each relaxed and with the full k-points, this state lies 97 meV per Ni below parallel spins. The list leaves out further states, from −33 up.", "Band gap (LAK): none, as the valence and conduction bands overlap, by at least 0.18 eV. The density of states at the Fermi level, averaged over about 0.1 eV, is 0.11 per eV per atom."]}, "run_times": {"this_calculation": ["VASP, LAK single point, 13 runs: from 83 s (4 atoms, 96 k-points, spin-polarised, light settings) to 1.7 h (16 atoms, 64 k-points, spin-polarised, light settings) on 4 vCPUs (AMD EPYC), summing to 3.8 h.", "The learned potential PET-OMat, finite-difference Hessian to precondition DFT's relaxation, 3 runs: from 7 s (4 atoms) to 8 s (8 atoms) on 4 vCPUs, summing to 23 s.", "VASP, LAK relaxation (4 atoms, 360 k-points, spin-polarised, 5 steps): 10 min on 4 vCPUs (AMD EPYC).", "VASP, LAK relaxation, 2 runs (spin-polarised, 3 steps): 9.3 min (8 atoms, 180 k-points) and 11 min (4 atoms, 1,936 k-points) on 16 vCPUs (AMD EPYC).", "VASP, LAK single point with band energies (8 atoms, 400 k-points, bands at 484 k-points, spin-polarised): 23 min on 16 vCPUs (AMD EPYC).", "Together these used 28 vCPU-hours."]}}